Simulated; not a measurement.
{"formula": "SrLuCuTeSe2", "space_group": "Cmcm", "property": "orbital make-up of the electronic states", "method": {"name": "r²SCAN+rVV10, with Löwdin's projections of the states", "program": "our DFT code", "known_error": "In our tests on 61 crystals, our DFT code and VASP agreed within 0.05 eV on a centre and 1 point on a share nine times in ten, but another choice of orbitals often changes a share by 10 to 60% of itself, and typically moves a centre by 0.1 eV, or by 0.3 for an early metal's d and 0.7 for a metal's p."}, "notes": ["Our DFT code projects the states on free atoms' orbitals, made orthogonal by Löwdin's method, and our own script averages over energy, so counts and shares are approximate.", "A shell's centre is the mean energy of the middle 80% of its filled states, over all its element's atoms, and its marks are the means around their 10% and 90% points. Its count includes its share of the bonds, so a formally empty shell has one too.", "Energies are from the valence-band top, and states are counted down to −12 eV, or −17 for Lu 5d, Te 5s, Te 5p and Se 4p. A shell may have gaps between its marks, so its centre is a mean and needn't be a level. Weight in a distant band can pull a mark far out, and the centre too.", "The shares of the highest filled and the lowest empty state are means over any states that are degenerate with them. Those within 0.3 eV can differ, since a flatter band nearby can outweigh that state.", "The rest of the states lies in shells that aren't named, such as most elements' outer s, or in no orbital, as between the atoms. Most metals' empty p shells aren't projected on, so their neighbours' counts and shares take in part of that weight.", "The empty d shell of Sr is projected on for the shares, and not for the counts.", "The d shells of Sr and Lu are wide enough to take in part of the neighbours' states, so their weight in the filled states can be too high.", "r²SCAN puts Lu's filled 4f levels too high, so their centre is too shallow.", "These states are calculated without spin–orbit coupling, which would split Lu 4f, Se 4p and Te 5p.", "The remaining notes are on the crystal's structure and ground state.", "r²SCAN+rVV10 puts Cu's and Ag's filled d levels too high, so such a compound's gap is typically 0.6 to 1.1 eV too narrow, and can close."], "values": {"filled_shells": {"Lu 5d": {"electrons_per_atom": 2.0, "centre_eV": null, "lower_mark_eV": null, "upper_mark_eV": -1.4}, "Lu 4f": {"electrons_per_atom": 14.0, "centre_eV": -5.32, "lower_mark_eV": -5.3, "upper_mark_eV": -5.3}, "Cu 3d": {"electrons_per_atom": 9.8, "centre_eV": -2.36, "lower_mark_eV": -3.6, "upper_mark_eV": -1.1}, "Te 5s": {"electrons_per_atom": 1.7, "centre_eV": -11.47, "lower_mark_eV": -11.7, "upper_mark_eV": -9.2}, "Te 5p": {"electrons_per_atom": 4.9, "centre_eV": -2.98, "lower_mark_eV": -4.9, "upper_mark_eV": -0.9}, "Se 4p": {"electrons_per_atom": 4.9, "centre_eV": -3.1, "lower_mark_eV": -4.7, "upper_mark_eV": -1.3}}, "shares_within_0.3_eV_of_the_valence_band_top_percent": {"Te 5p": 44, "Cu 3d": 26, "Se 4p": 22, "Sr 4d": 4, "Lu 5d": 2, "the rest": 2}, "shares_within_0.3_eV_of_the_conduction_band_bottom_percent": {"Lu 5d": 53, "Sr 4d": 31, "Se 4p": 4, "Cu 3d": 3, "Te 5p": 1, "the rest": 8}, "shares_of_the_highest_filled_state_percent": {"Te 5p": 51, "Cu 3d": 23, "Se 4p": 22, "Sr 4d": 3, "the rest": 1}, "shares_of_the_lowest_empty_state_percent": {"Lu 5d": 53, "Sr 4d": 31, "Cu 3d": 5, "Se 4p": 2, "Te 5p": 1, "the rest": 9}}, "structure": {"cell": {"a": 4.084, "b": 13.881, "c": 10.894}, "sites": [["Sr", "4c", 0, 0.2249, 0.25], ["Lu", "4a", 0, 0, 0], ["Cu", "4c", 0, 0.5272, 0.25], ["Te", "4c", 0, 0.9105, 0.25], ["Se", "8f", 0, 0.3702, 0.5676]], "relaxed_in": "r²SCAN+rVV10", "starting_structure": "a calculated one from the Open Quantum Materials Database"}, "ground_state": {"method": "r²SCAN+rVV10", "program": "our DFT code", "energy_above_hull_meV_per_atom": 45, "magnetic_order": "none"}, "notes_on_the_results": {"notes": ["Part of Lu 5d lies far down, among the s bands, which pull its lower mark down to −12.3 eV, and can pull its centre too, which comes out at −4.06 eV, so neither is given as a value."]}, "run_times": {"this_property": ["Our DFT code, r²SCAN+rVV10 single point with density of states, 2 runs (12 atoms, 147 k-points, 980-point k-mesh for the density of states): 86 s to 2.1 min each on 16 vCPUs (Intel Xeon).", "Of these, the runs added for the analysis of the shells (methods run: r²SCAN+rVV10) used 23 vCPU-minutes.", "Of these, the runs added for the analysis of the band edges (methods run: r²SCAN+rVV10) used 34 vCPU-minutes.", "A calculation may also rest on runs that weren't added for it."]}}